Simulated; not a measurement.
{"formula": "Sc2Rh2Ga", "space_group": "Immm", "property": "relaxed structure and formation energy", "method": {"name": "r²SCAN", "program": "dft", "known_error": "On alloys and other crystals with few anions or none in our tests, it missed measured formation enthalpies by 0.05 eV per atom and volumes by 1.5% on average. Its competing phases and elements may have used any of our builds. Put on one zero, their energies agreed within 0.13 meV per atom in nine of ten, but about one magnetic run in fifty ended in another state."}, "notes": ["A learned potential took the relaxation's first steps, and DFT finished it. No distortion of lower symmetry was looked for, except any that an order of spins or orbitals brings, so the crystal may be unstable against one.", "The hull is built from a list of measured and predicted phases of these elements, in the same method. Most of those were relaxed by a learned potential and then loosely by DFT, which in a few left the potential's cell as it was.", "In our tests the cohesive energies of 22 transition metals missed by 0.4 eV per atom on average, and a compound carries its elements' errors in proportion.", "The states at the Fermi level are averaged over about 0.1 eV.", "The formation energy is relative to hcp Sc (ferromagnetic in r²SCAN, unlike the real metal; the moments lower that metal by about 40 meV per Sc atom), fcc Rh and α-Ga.", "Our list of phases has no other structure of this formula, so none was compared."], "values": {"formation_energy_eV_per_atom": -0.929, "energy_above_hull_meV_per_atom": 71, "cohesive_energy_eV_per_atom": 5.28, "band_gap_eV": 0.0, "states_at_fermi_level_per_eV_per_atom": 0.52, "unenhanced_sommerfeld_coefficient_mJ_per_K2_per_mol_of_atoms": 1.22, "density_g_per_cm3": 6.96, "volume_Å3_per_atom": 17.44, "magnetic_order": "none", "dimensions_of_bonding": 3, "is_polar": false, "nearest_neighbours_Å": {"Rh–Ga": 2.51, "Sc–Rh": 2.71}, "neighbours": {"Sc": "6 Rh (2 at 2.71 and 4 at 2.88 Å), 4 Ga (2 at 3.06 and 2 at 3.20 Å) and 5 Sc (1 at 3.07 and 4 at 3.55 Å)", "Rh": "2 Ga at 2.51 Å, 2 Rh at 2.67 and 2.94 Å and 6 Sc (2 at 2.71 and 4 at 2.88 Å)", "Ga": "4 Rh at 2.51 Å and 8 Sc (4 at 3.06 and 4 at 3.20 Å) [distorted icosahedron]"}, "lowest_mixture_of_other_formulas": [{"formula": "ScRh", "space_group": "Pm-3m", "share_of_atoms": 0.45, "formation_energy_eV_per_atom": -1.075, "structure_is_from": "the Materials Project"}, {"formula": "Sc6Rh5Ga7", "space_group": "P6_3/mcm", "share_of_atoms": 0.45, "formation_energy_eV_per_atom": -0.919, "structure_is_by_analogy": true}, {"formula": "ScRh2Ga", "space_group": "Fm-3m", "share_of_atoms": 0.1, "formation_energy_eV_per_atom": -1.038, "structure_is_from": "the Materials Project"}], "energy_above_that_mixture_meV_per_atom": 71}, "structure": {"cell": {"a": 4.068, "b": 5.616, "c": 7.634}, "sites": [["Sc", "4i", 0, 0, 0.2987], ["Rh", "4g", 0, 0.2621, 0], ["Ga", "2b", 0, 0.5, 0.5]], "relaxed_in": "r²SCAN", "before_relaxation": {"source": "a calculated one from the Alexandria database", "space_group": "Immm", "cell": {"a": 4.1, "b": 5.648, "c": 7.671}, "sites": [["Sc", "4i", 0, 0, 0.2987], ["Rh", "4g", 0, 0.263, 0], ["Ga", "2b", 0, 0.5, 0.5]]}}, "notes_on_the_results": {"notes": ["No lower state came from starting with parallel or opposed spins."]}, "run_times": {"relaxation_and_ground_state": ["The learned potential PET-MAD, first guess at the structure, which DFT may not use (5 atoms): 13 s on 4 vCPUs (AMD EPYC).", "r²SCAN single point, 10 runs: from 6 s (5 atoms, 500 k-points, light settings) to 16 s (10 atoms, 250 k-points, spin-polarised, light settings) on 4 vCPUs, summing to 1.7 min.", "r²SCAN single point, 2 runs (10 atoms, 250 k-points, spin-polarised, light settings): 15 to 17 s each on 16 vCPUs (AMD EPYC).", "r²SCAN relaxation (5 atoms, 576 k-points, 7 steps): 18 s on 4 vCPUs (AMD EPYC).", "r²SCAN single point with band energies (5 atoms, 576 k-points, bands at 356 k-points): 8 s on 4 vCPUs (AMD EPYC).", "Together these used 18 vCPU-minutes."]}}